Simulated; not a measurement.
{"formula": "KPrPdO3", "space_group": "C2/m", "property": "relaxed structure and formation energy", "method": {"name": "r²SCAN", "program": "our DFT code", "known_error": "On compounds of trivalent lanthanides with 4f in the core in our tests, it missed measured volumes by 1.5% and five formation enthalpies by 0.1 eV per atom on average. Its competing phases and elements may have used any of our builds. Put on one zero, their energies agreed within 0.13 meV per atom in nine of ten, but about one magnetic run in fifty ended in another state."}, "notes": ["A learned potential took the relaxation's first steps, and DFT finished it. No distortion of lower symmetry was looked for, except any that an order of spins or orbitals brings, so the crystal may be unstable against one.", "The hull is built from a list of measured and predicted phases of these elements, in the same method. Most of those were relaxed by a learned potential and then loosely by DFT, which in a few left the potential's cell as it was.", "A label such as O1 counts that element's sites, in the structure's order.", "Our list of phases has no other structure of this formula, so none was compared.", "Pr is calculated as trivalent, with its 4f electrons held in the core, so their moment and levels are left out. Its PAW file is pslibrary's, regenerated with an added f projector that was set by agreement with VASP.", "Holding 4f in the core leaves false steps in formation energy from one lanthanide to the next. In our tests against measurement, and relative to La₂O₃, the sesquioxides in plain r²SCAN are bound too weakly by 0.4 eV for each Pr, 0.25 for Nd and 0.1 for Sm, and too strongly by up to 0.1 for Tb to Er and 0.2 for Tm. Gd's and Lu's, with 4f in the valence, are 0.15 and 0.2 too weak on that scale. The steps are smaller in alloys. The energy above the hull mostly cancels these steps. A frozen 4f shell overstates the lanthanides' contraction. In our r²SCAN tests against measured cells, insulators' volumes were typically 2% too large with Pr or Nd and 1 to 2% too small with Dy to Tm, against 0.5% too large with Y, La or Lu. Pr's filled 4f level can really lie above the anions' bands, and narrow the gap greatly. Pr₂O₃'s measured optical gap is 3.9 eV (quoted by Boust et al., arXiv:2110.00400), while in our test HSE06 gave 5.3 with Pr's 4f shell frozen."], "caution": "Some of these results are doubtful; see the notes after them.", "structure": {"cell": {"a": 13.348, "b": 3.966, "c": 7.435, "beta": 105.3}, "sites": [["K", "4i", 0.1425, 0, 0.0652], ["Pr", "4i", 0.1495, 0, 0.5806], ["Pd", "4i", 0.4939, 0, 0.7279], ["O", "4i", 0.0064, 0, 0.3028], ["O", "4i", 0.3332, 0, 0.6359], ["O", "4i", 0.3484, 0, 0.2157]], "relaxed_in": "r²SCAN", "before_relaxation": {"source": "a measured one from the Crystallography Open Database", "space_group": "C2/m", "cell": {"a": 13.262, "b": 3.958, "c": 7.387, "beta": 105.16}, "sites": [["K", "4i", 0.1425, 0, 0.0644], ["Pr", "4i", 0.1505, 0, 0.581], ["Pd", "4i", 0.4934, 0, 0.7225], ["O", "4i", 0.0062, 0, 0.3011], ["O", "4i", 0.3322, 0, 0.633], ["O", "4i", 0.3485, 0, 0.2199]]}}, "values": {"formation_energy_eV_per_atom": -2.124, "energy_above_hull_meV_per_atom": 0, "band_gap_eV": 0.83, "gap_is_direct": false, "least_direct_gap_eV": 1.16, "density_g_per_cm3": 5.85, "volume_Å3_per_atom": 15.82, "magnetic_order_without_4f_moments": "none", "dimensions_of_bonding": 3, "is_polar": false, "nearest_neighbours_Å": {"Pd–O": 2.0, "Pr–O": 2.38, "K–O": 2.68}, "neighbours": {"K": "7 O at 2.68 to 2.93 Å", "Pr": "7 O at 2.38 to 2.60 Å", "Pd": "4 O (2 at 2.00, 1 at 2.04 and 1 at 2.07 Å) [PdO₄ square]", "O1": "2 Pd at 2.00 Å (167° apart), 2 Pr at 2.42 and 2.46 Å and 2 K at 2.85 and 2.93 Å", "O2": "1 Pd at 2.07 Å, 3 Pr (1 at 2.38 and 2 at 2.60 Å) and 2 K at 2.93 Å", "O3": "1 Pd at 2.04 Å, 2 Pr at 2.49 Å and 3 K (1 at 2.68 and 2 at 2.91 Å)"}, "shortest_distances_of_other_pairs_Å": {"Pr–Pd": 3.25, "K–Pd": 3.33, "Pd–Pd": 3.44, "K–Pr": 3.63, "K–K": 3.67, "Pr–Pr": 3.78}, "lowest_mixture_of_other_formulas": [{"formula": "Pr2Pd2O5", "space_group": "P4_2/m", "share_of_atoms": 0.5, "formation_energy_eV_per_atom": -2.319, "structure_is_by_analogy": true}, {"formula": "K2PdO2", "space_group": "Immm", "share_of_atoms": 0.278, "formation_energy_eV_per_atom": -1.188, "structure_is_from": "the Materials Project"}, {"formula": "KPrO2", "space_group": "R-3m", "share_of_atoms": 0.222, "formation_energy_eV_per_atom": -2.785, "structure_is_from": "the Materials Project"}], "energy_above_that_mixture_meV_per_atom": -15}, "measured": ["Measured at 294 K: a = 13.262 Å, b = 3.958 Å, c = 7.387 Å and β = 105.16° (Inorganic Chemistry, 2007; COD 4307587). The relaxed volume is 1.4% larger. In the measured cell, the relaxed fractional coordinates put every atom within 0.04 Å of its measured place.", "Measured: volume 15.59 Å³/atom (294 K, diffraction)."], "notes_on_the_results": {"notes": ["Through its 7 O, Pr shares edges with 5 Pr and 4 Pd, and a corner with 1 Pd. Through its 4 O, Pd shares edges with 4 Pr, and corners with 1 Pr and 2 Pd (Pd–O–Pd 167°). That count leaves out K.", "The formation energy is relative to bcc K, double hcp Pr, fcc Pd (ferromagnetic in r²SCAN, unlike the real metal; the moments lower that metal by about 10 meV per Pd atom) and O₂ molecules.", "The relaxed crystal is itself among the listed phases, one from the Materials Project, and the Materials Project or the COD lists a sample in its space group.", "No moments survive from a start with parallel spins.", "The band gap is indirect, from the zone-boundary point k = (0.5, 0.5, 0) to the zone-boundary point k = (1, 0, 0). The least direct gap lies at the zone-boundary point k = (1, 0, 0). Here k is in the reciprocal axes of the conventional cell.", "In our tests on compounds of Rh, Ir, Pd, Pt or Au with oxygen or a halogen, so narrow a gap in r²SCAN was typically 45 to 65% narrower than HSE06's, which may itself be too wide."]}, "run_times": {"relaxation_and_ground_state": ["Our DFT code, r²SCAN single point, 2 runs (12 atoms): 11 s (60 k-points, spin-polarised) and 14 s (225 k-points) on 4 vCPUs (AMD EPYC).", "Our DFT code, r²SCAN single point (12 atoms, 288 k-points): 12 s on 16 vCPUs (AMD EPYC).", "Our DFT code, r²SCAN relaxation (12 atoms, 120 k-points, 7 steps): 9 s on 16 vCPUs (AMD EPYC).", "Our DFT code, r²SCAN single point with band energies (12 atoms, 128 k-points, bands at 182 k-points): 10 s on 16 vCPUs (AMD EPYC).", "Our DFT code, r²SCAN single point with band energies (12 atoms, 128 k-points, bands at 21 k-points): 14 s on 4 vCPUs (AMD EPYC).", "Together these used 11 vCPU-minutes."]}}